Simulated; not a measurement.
{"formula": "SrZn2As2", "space_group": "P-3m1", "property": "surface energy and band edges", "of": {"face": "(1 0 -1 2)", "termination": "As, with Zn at 0.35 Å beneath it as cut"}, "method": {"name": "r²SCAN on a slab, with HSE06 for the band edges that are marked so", "program": "dft", "known_error": "In our tests on ten faces, ionisation energies were on average 0.4 eV off in HSE06 and 0.8 in r²SCAN, and up to 1.1 and 1.7 too low (MgO), and seven faces' affinities 0.3 and 0.4 eV off on average, and up to 0.9 and 1.2; the surface energy is untested."}, "notes": ["The cut breaks 9.2 Zn–As (2.54 to 2.59 Å) and 4.6 Sr–As (3.14 Å) bonds per nm², besides 4.6 Zn–Zn (3.07 Å) contacts, for the two new faces together.", "The slab is bare and stoichiometric. A learned potential (PET-OMat) chose its cut and starting positions, from which r²SCAN relaxed it, with its middle held. A reconstruction may have been missed."], "caution": "The crystal's structure or ground state is in some doubt; see the notes after the results.", "values": {"surface_energy_J_per_m2": 0.62, "ionisation_energy_eV": 4.28, "electron_affinity_eV": 3.56, "ionisation_energy_hse06_eV": 4.46, "electron_affinity_hse06_eV": 3.31, "gap_at_face_eV": 0.72, "tensile_surface_stress_averaged_over_directions_N_per_m": 0.2, "outer_atoms_move_out_from_slab_middle_A": {"As": 0.03}}, "structure": {"cell": {"a": 4.214, "c": 7.271}, "sites": [["Sr", "1a", 0, 0, 0], ["Zn", "2d", "1/3", "2/3", 0.3713], ["As", "2d", "1/3", "2/3", 0.7278]], "relaxed_in": "r²SCAN", "starting_structure": "a calculated one from the Materials Project", "slab": {"atoms": 40, "thickness_A": 20.6, "surface_cell": {"a": 4.21, "b": 10.3, "gamma": 90.0}}}, "ground_state": {"method": "r²SCAN", "program": "dft", "energy_above_hull_meV_per_atom": 0, "magnetic_order": "none"}, "notes_on_the_results": {"notes": ["Another cut of this face gives 0.69 J/m².", "The remaining notes are on the crystal's structure and ground state.", "Learned potentials relaxed some other structures of this formula and put them higher, and DFT didn't calculate them, so one may still be lower.", "At its size, the gap in r²SCAN is typically 20 to 40% too narrow, by our tests, and can be under half the real one."]}, "run_times": {"this_property": ["The learned potential PET-OMat, first guess at the structure, which DFT may not use (5 atoms): 7 s on 4 vCPUs (Intel Xeon).", "The learned potential PET-OMat, screening and relaxations of candidate slabs, 3 runs (at most 128 atoms): from 16 s (1 face) to 2.5 min (12 faces) on 16 vCPUs (AMD EPYC), summing to 3.3 min.", "r²SCAN relaxation in a fixed cell (25 atoms, 18 k-points, cell with vacuum, 4 steps): 94 s on 4 vCPUs (Intel Xeon Platinum 8259CL).", "r²SCAN single point, 4 runs: from 4 s (5 atoms, 245 k-points) to 70 s (25 atoms, 28 k-points, cell with vacuum) on 4 vCPUs, summing to 90 s.", "r²SCAN relaxation in a fixed cell, 6 runs (cell with vacuum): from 8 s (15 atoms, 36 k-points, 2 steps) to 98 s (80 atoms, 9 k-points, 5 steps) on 16 vCPUs, summing to 4.2 min.", "r²SCAN relaxation in a fixed cell (10 atoms, 36 k-points, cell with vacuum, 3 steps): 14 s on 4 vCPUs (Intel Xeon).", "r²SCAN single point, 6 runs (cell with vacuum): from 18 s (60 atoms, 4 k-points) to 87 s (60 atoms, 12 k-points) on 16 vCPUs, summing to 5.1 min.", "r²SCAN single point, 6 runs: from 6 s (10 atoms, 16 k-points, cell with vacuum) to 44 s (30 atoms, 8 k-points, cell with vacuum) on 4 vCPUs (Intel Xeon), summing to 2.3 min.", "r²SCAN single point with band energies, 3 runs (cell with vacuum): from 64 s (40 atoms, 21 k-points, bands at 21 k-points) to 2.4 min (80 atoms, 12 k-points, bands at 14 k-points) on 16 vCPUs (Intel Xeon), summing to 4.7 min.", "r²SCAN single point with band energies, 2 runs: 8 s (5 atoms, 196 k-points, bands at 1 k-point) and 31 s (15 atoms, 49 k-points, bands at 16 k-points, cell with vacuum) on 4 vCPUs (Intel Xeon).", "HSE06 single point with band energies (5 atoms, 196 k-points, bands at 2 k-points): 15 s on 16 vCPUs (Intel Xeon 6975P-C).", "HSE06 single point, 4 runs (cell with vacuum): from 12 s (10 atoms, 16 k-points) to 4.9 min (60 atoms, 4 k-points) on 16 vCPUs (Intel Xeon), summing to 7.6 min.", "Together these used 7.1 vCPU-hours.", "These runs were for 4 cuts of its faces together."]}}